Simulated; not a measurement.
{"formula": "YHfAl", "space_group": "P4/nmm", "property": "plasma frequency and Fermi velocity", "method": {"name": "r²SCAN", "program": "The DFT code and BoltzTraP2 26.3.1", "known_error": "In our tests on 28 metals, its plasma frequencies missed the measured ones by 13% in the median and were mostly too high, most of all in the magnets Fe and FeSn, at 1.7 and 2.6 times the measured."}, "notes": ["BoltzTraP2 interpolated the bands from 864 irreducible k-points. The sums over the Fermi surface are at 300 K, without spin–orbit coupling. The plasma frequency is Drude's, unscreened. All electrons are taken to have one mean free path λ, which isn't calculated. Correlations that make electrons heavier are left out."], "values": {"plasma_frequency_eV": 2.7, "rms_fermi_velocity_1e5_m_per_s": 2.82, "resistivity_times_mean_free_path_1e-16_ohm_m2": 20.5, "lowest_plasma_frequency_eV": 2.38, "highest_plasma_frequency_eV": 2.85, "resistivity_times_mean_free_path_along_best_axis_1e-16_ohm_m2": 19.3, "resistivity_times_mean_free_path_along_worst_axis_1e-16_ohm_m2": 23.6}, "structure": {"origin_choice": 2, "cell": {"a": 4.3, "c": 7.975}, "sites": [["Y", "2c", 0.25, 0.25, 0.342], ["Hf", "2a", 0.75, 0.25, 0], ["Al", "2c", 0.25, 0.25, 0.7502]], "relaxed_in": "r²SCAN", "starting_structure": "a calculated one from the Alexandria database"}, "ground_state": {"method": "r²SCAN", "program": "dft", "energy_above_hull_meV_per_atom": 75, "magnetic_order": "none"}, "notes_on_the_results": {"notes": ["The plasma frequency is 2.85 eV in the ab plane and 2.38 along c, with a root mean square of 2.70. On their own k-mesh, these sums have 0.87 states per eV and atom at the Fermi level.", "The resistivity times λ is 19.3 × 10⁻¹⁶ Ω m² in the ab plane and 23.6 along c, with a harmonic mean of 20.5."]}, "run_times": {"this_property": ["r²SCAN single point with band energies, 2 runs (6 atoms, 294 k-points): 12 s (bands at 60 k-points) and 14 s (bands at 147 k-points) on 4 vCPUs (AMD EPYC).", "r²SCAN single point with band energies, 5 runs (6 atoms, 294 k-points): from 6 s (bands at 324 k-points) to 13 s (bands at 864 k-points) on 16 vCPUs, summing to 45 s.", "BoltzTraP2, band interpolation and Boltzmann transport, 4 runs (6 atoms, 7 bands): from 4 s (60 irreducible k-points) to 9 s (864 irreducible k-points) on 4 vCPUs (AMD EPYC), summing to 23 s.", "Together these used 15 vCPU-minutes."]}}